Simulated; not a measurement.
{"formula": "Cd2ZnSe3", "space_group": "Imm2", "property": "point defect", "of": {"defect": "F on Se's site", "site": ["Se", "2b", 0, 0.5, 0.7237]}, "method": {"name": "r²SCAN+rVV10 supercell at one k-point, searched from several starting structures in PBEsol, corrected for its size, and set against HSE06's band edges", "program": "VASP 6.6.1, with our DFT code for the band edges and the permittivity, and pydefect 0.10.1 for the correction", "known_error": "Twenty donors' levels were 0.15 eV from measured ones on average, but the seven deeper than 0.1 eV were 0.4 off and the worst 1.4; formation energies were 0.5 eV off for Schottky and Frenkel pairs, nearly all in halides, and a like calculation of neutral oxygen vacancies was 0.8 eV off."}, "notes": ["Charges from +1 to −1 were calculated, in a supercell of 48 atoms whose images lie 10.3 Å apart. There, at one mean-value k-point, away from Γ, VASP relaxed 13 defect structures with PBEsol, and then, with r²SCAN+rVV10, the best at each charge that the defect held. A relaxation stops, often at its first step in the second functional, once it is predicted to gain under 4 meV more in the first or 8 meV in the second, and that gain is counted. One that runs out of steps may have up to 50 meV left. The size correction (after Kumagai and Oba) uses a static permittivity of 9.7 to 9.9 by axis. Of two sites it is on the one that is lowest at a charge of +1, by 0.12 eV in PBEsol. Its other charges were started only there, and on another site its levels may differ.", "F₂ is taken as no richer than at 1000 K and 1 bar, and all else is at 0 K.", "The remaining notes are on the crystal's structure and ground state.", "The gap in r²SCAN+rVV10 is typically 20 to 30% too narrow, by our tests."], "caution": "Some of these results are doubtful; see the notes after them.", "structure": {"cell": {"a": 4.179, "b": 12.61, "c": 5.976}, "sites": [["Cd", "4d", 0, 0.3367, 0], ["Zn", "2a", 0, 0, 0.0014], ["Se", "2b", 0, 0.5, 0.7237], ["Se", "4d", 0, 0.1586, 0.7676]], "relaxed_in": "r²SCAN+rVV10", "starting_structure": "a calculated one from the Alexandria database"}, "values": {"host_band_gap_eV": 1.71, "stable_charges": [1, -1], "further_charges_may_be_stable": true, "transition_levels": [{"charges": "+1/-1", "above_valence_band_eV": 1.66, "below_conduction_band_eV": 0.05}], "formation_energy_with_fermi_level_at_valence_band_top_eV": {"+1": 0.01, "-1": 3.32}, "formation_energy_with_fermi_level_in_mid_gap_eV": 0.87, "growth_for_these_energies": {"favours_the_defect": "most", "chemical_potentials_from_elements_at_0_K_eV": {"F": -3.83, "Se": -1.45}, "in_equilibrium_with": ["the phases into which the crystal would decompose, in its place", "elemental Cd", "solid CdSe from the Materials Project", "solid ZnSe from the Materials Project", "solid ZnF₂ from the Materials Project"]}}, "ground_state": {"method": "r²SCAN+rVV10", "program": "our DFT code", "energy_above_hull_meV_per_atom": 8, "magnetic_order": "none"}, "notes_on_the_results": {"notes": ["Aligned by the mean electrostatic potential, HSE06's valence-band top lies 0.29 eV below r²SCAN+rVV10's, and its conduction-band bottom 0.25 eV above r²SCAN+rVV10's, whose gap is 1.18 eV with the supercell's settings. Unless it is said below, a deep level stays put while those edges move, so its depth changes by that edge's shift.", "The level (+1/−1) takes more than one electron at once, but there the charge 0 lies 0.04 eV higher by a hydrogen-like estimate, so near that a negative U isn't shown.", "At a charge of +1, it has 1 Zn at 2.06 Å and 2 Cd at 2.44 Å, where Se had 2 Zn at 2.48 Å and 2 Cd at 2.64 Å (of which 1 Zn is now 3.86 Å away), and lies 0.7 Å off the site. At a charge of −1, it has 1 Zn at 1.96 Å and 2 Cd at 2.25 to 2.66 Å, where Se had 2 Zn at 2.48 Å and 2 Cd at 2.64 Å (of which 1 Zn is now 3.38 Å away), and lies 1.3 Å off the site, and one Cd atom has moved 1.1 Å towards the defect's site.", "These energies put the crystal 8 meV per atom above its competing phases of other formulas, which is within the functional's error, so it is taken as level with them, which narrows the chemical potentials' range or fixes them.", "The level (+1/−1) lies so near the conduction-band bottom that the charge −1 may not be stable. Only the nearest neighbours are listed, so longer bonds may be left out."]}, "run_times": {"this_property": ["Our DFT code, r²SCAN single point, 2 runs (6 atoms): 7 s (64 k-points) and 7 s (243 k-points) on 4 vCPUs.", "Our DFT code, r²SCAN single point with band energies (6 atoms, 64 k-points, bands at 78 k-points): 6 s on 16 vCPUs (AMD EPYC).", "Our DFT code, r²SCAN single point with band energies, 2 runs (6 atoms, bands at 4 k-points): 8 s (64 k-points) and 11 s (135 k-points) on 4 vCPUs.", "Our DFT code, HSE06 single point (6 atoms, 135 k-points): 52 s on 16 vCPUs (AMD EPYC).", "Our DFT code, r²SCAN DFPT Γ-point phonons, permittivity and Born charges with their ground state (6 atoms, 144 k-points, 576-point k-mesh for the density and further k-points of its own for the field's response): 87 s on 16 vCPUs (AMD EPYC).", "pydefect, finite-size charge corrections, 16 runs: 2 to 4 s each on 4 vCPUs (AMD EPYC), summing to 42 s.", "Its runs, timed or not, include those on the perfect crystal, and any on an element, but not those behind its hull of competing phases."]}}